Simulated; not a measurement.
{"formula": "Ca3Pt2", "space_group": "R-3", "property": "orbital make-up of the electronic states", "method": {"name": "r²SCAN, with Löwdin's projections of the states", "program": "our DFT code", "known_error": "In our tests on 61 crystals, our DFT code and VASP agreed within 0.05 eV on a centre and 1 point on a share nine times in ten, but another choice of orbitals often changes a share by 10 to 60% of itself, and typically moves a centre by 0.1 eV, or by 0.3 for an early metal's d and 0.7 for a metal's p."}, "notes": ["Our DFT code projects the states on free atoms' orbitals, made orthogonal by Löwdin's method, and our own script averages over energy, so counts and shares are approximate.", "A shell's centre is the mean energy of the middle 80% of its filled states, over all its element's atoms, and its marks are the means around their 10% and 90% points. Its count includes its share of the bonds, so a formally empty shell has one too.", "Energies are from the Fermi level, and states are counted down to −12 eV. A shell may have gaps between its marks, so its centre is a mean and needn't be a level. Weight in a distant band can pull a mark far out, and the centre too.", "Densities of states are of both spins, and are converged to about 5%, except beside narrow peaks and in dips. Those at the Fermi level are averaged over about 0.1 eV, so beside a steep edge they take in its tail.", "The empty d shell of Ca is projected on for the shares, and not for the counts.", "The d shell of Ca is wide enough to take in part of the neighbours' states, so its weight at the Fermi level can be too high.", "These states are calculated without spin–orbit coupling, which would split Pt 5d."], "caution": "Some of these results are doubtful; see the notes after them.", "structure": {"cell": {"a": 8.779, "c": 16.853}, "sites": [["Ca", "3a", 0, 0, 0], ["Ca", "6c", 0, 0, 0.2002], ["Ca", "18f", 0.0083, 0.2622, 0.594], ["Pt", "18f", 0.0194, 0.6124, 0.5666]], "relaxed_in": "r²SCAN", "starting_structure": "a calculated one from the Materials Project"}, "values": {"filled_shells": {"Pt 5d": {"electrons_per_atom": 9.5, "centre_eV": -2.86, "lower_mark_eV": -3.6, "upper_mark_eV": -2.0}}, "states_at_the_fermi_level_per_eV_per_atom": 0.38, "mean_states_per_eV_per_atom_in_ranges_from_the_fermi_level": {"−1.5 to 0 eV": 0.29, "−0.3 to 0 eV": 0.37, "0 to 0.3 eV": 0.36, "0 to 1.5 eV": 0.55}, "shares_at_the_fermi_level_percent": {"Ca 3d": 45, "Pt 5d": 11, "the rest": 45}, "states_at_the_fermi_level_per_eV_per_atom_of_its_element": {"Ca 3d": 0.28, "Pt 5d": 0.1}}, "ground_state": {"method": "r²SCAN", "program": "our DFT code", "energy_above_hull_meV_per_atom": 0, "magnetic_order": "none"}, "notes_on_the_results": {"notes": ["Within 1.5 eV of the Fermi level the density of states, per eV and atom and averaged over about 0.1 eV, is highest (0.84) at the upper end of that range. Within 1.5 eV of the Fermi level it is lowest (0.025) at −1.30 eV.", "The rest of the states lies in shells that aren't named, such as most elements' outer s, or in no orbital, as between the atoms. At the Fermi level it is so large that the named shells are a poor description. Most metals' empty p shells aren't projected on, so their neighbours' counts and shares take in part of that weight."]}, "run_times": {"this_property": ["Our DFT code, r²SCAN single point with density of states, 2 runs (15 atoms, 5×5×5 k-mesh, 10×10×10 k-mesh for the density of states): 45 to 46 s each on 16 vCPUs (AMD EPYC).", "Of these, the runs added for the analysis of the shells (methods run: r²SCAN) used 12 vCPU-minutes.", "Of these, the runs added for the analysis of the Fermi level (methods run: r²SCAN) used 12 vCPU-minutes.", "A calculation may also rest on runs that weren't added for it."]}}